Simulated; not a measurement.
{"material": "amorphous Zr₈₁Y₁₉ oxynitride with 36% N", "family": "amorphous high-κ oxides", "design": {"base": "Zr", "second": "Y", "second_percent": 19, "third": null, "third_percent": 0, "fourth": null, "fourth_percent": 0, "nitrogen": 36}, "nominal_atomic_percent": {"N": 22.23, "O": 39.52, "Y": 7.27, "Zr": 30.98}, "method": "The learned potential PET-MAD-S 1.6 cooled 6 melts of about 101 atoms (starting temperature 4000 to 4400 K) at 87 to 290 K/ps, with its pressure corrected to DFT's, to 45% of their starting temperature, and then to 300 K in a few ps. r²SCAN+rVV10 then relaxed each glass's atoms and volume at 0 K. Springs kept the hot anions from pairing. So fast a quench leaves more disorder than a real glass has, and the composition may really crystallise or unmix. VASP then calculated the cells in r²SCAN+rVV10 at one k-point, without spin. A cell counts as relaxed if no force is over 0.15 eV/Å. A learned potential proposes how the ions follow a strain or a field, and directions in which it slides are pinned. That can leave one cell's modulus a fifth too high. The moduli are Voigt's averages, an upper bound. Neighbours are counted within 1.32 times the cation's usual distance to its three nearest anions, and their means are over the cations. The mean bond length averages each kind of bond's median. The formation energy is from the elements' crystals and molecules, whose runs had their own cutoff and k-meshes, with no correction. The electrons' responses are plain r²SCAN's. The spectrum is of independent electrons on a finer mesh, with the empty bands raised by HSE06's shift. Tauc's line is fitted where α is 30,000 to 200,000 per cm, and no gap is given where it ends well below the cells' lowest transitions. The index is at 633 nm, from ε∞ in a finite field, with that spectrum's dispersion.", "check_against_measurements": {"summary": "Against measurements on dense films and bulk glasses of oxides and oxynitrides, this method's mean error, and its root-mean-square error in a change, were: density 1% low and 5% (45 cases); Young's modulus 18% low and 21% (29 cases); index 1% high and 3% (34 cases); dielectric constant κ 3% low and 37% (76 cases); Tauc gap 13% low and 23% (31 cases, and 1 with no value). Over amorphous materials of all sorts, they were 1% high and 2% for 50 bond lengths, and 1% high and 13% for 53 coordination numbers. No formation energy or thermal conductivity was compared.", "properties": {"density": {"bar": "met", "least_change_taken_as_resolved": "12%"}, "Young's modulus": {"bar": "missed, with an error in a change of 21% (23% among films), against a bar of 11% and 64% for predicting no change", "least_change_taken_as_resolved": "26%"}, "refractive index": {"bar": "missed, with an error in a change of 4.1% among films, against a bar of 3.5% and 19% for predicting no change", "least_change_taken_as_resolved": "7%"}, "dielectric constant κ": {"bar": "missed, with an error in a change of 37% (45% among films), against a bar of 15% and 90% for predicting no change", "least_change_taken_as_resolved": "57%"}, "Tauc gap": {"bar": "missed, with an error in a change of 23%, against a bar of 9% and 39% for predicting no change", "least_change_taken_as_resolved": "26%"}, "mean bond length": {"bar": "missed, with an error in a change of 2.7% among films, against a bar of 2% and 22% for predicting no change", "least_change_taken_as_resolved": "4%"}, "mean coordination number": {"bar": "missed, with an error in a change of 13% (15% among films), against a bar of 10% and 69% for predicting no change", "least_change_taken_as_resolved": "17%"}}}, "known_limit": "In the comparison with measurements, five of nine films with much La or Zr had a calculated κ of 1.6 to 1.8 times the measured one, though two of LaLuO₃ had a third too little. So a rise in κ that comes from adding either may not be real.", "density_g_per_cm3": {"mean": 5.434, "standard_error": 0.046, "cells": 6}, "youngs_modulus_gpa": {"mean": 140.682, "standard_error": 8.592, "cells": 5}, "refractive_index": {"mean": 2.442, "standard_error": 0.008, "cells": 4}, "static_dielectric_constant": {"mean": 28.032, "standard_error": 1.42, "cells": 4}, "tauc_gap_ev": {"mean": 3.265, "standard_error": 0.051, "cells": 4}, "mean_coordination": {"mean": 5.974, "standard_error": 0.053, "cells": 6}, "mean_bond_length_angstrom": {"mean": 2.189, "standard_error": 0.004, "cells": 6}, "formation_energy_ev_per_atom": {"mean": -2.93, "standard_error": 0.008, "cells": 6}, "reuss_lower_bound_on_youngs_modulus_gpa": 120.778, "neighbours": {"N": {"Y": {"number": 0.679, "median_distance_angstrom": 2.378}, "Zr": {"number": 3.276, "median_distance_angstrom": 2.148}}, "O": {"Y": {"number": 0.795, "median_distance_angstrom": 2.329}, "Zr": {"number": 2.762, "median_distance_angstrom": 2.15}}, "Y": {"N": {"number": 2.068, "median_distance_angstrom": 2.378}, "O": {"number": 4.318, "median_distance_angstrom": 2.329}}, "Zr": {"N": {"number": 2.348, "median_distance_angstrom": 2.148}, "O": {"number": 3.529, "median_distance_angstrom": 2.15}}}, "spectrum": {"note": "Near and below the gap it includes the defect states that so fast a quench leaves.", "photon_energy_ev": [2.3, 2.8, 3.3, 3.8, 4.3, 4.8, 5.3, 5.8, 6.3], "epsilon_2": [0.0, 0.0, 0.008, 0.67, 1.936, 3.448, 4.638, 5.609, 6.01]}, "notes_on_the_results": {"remarks": ["3 of the 6 melts showed Bragg peaks at first, and ended amorphous only when cooled again, faster.", "Cell 3 gave no elastic constants. They came out unstable, which this method's noise can cause.", "HSE06's highest filled and lowest empty levels at Γ, which may be a defect's, lie 3.56, 3.37, 3.41, 3.37 eV apart in the cells. It puts the six levels on each side of the gap 0.83 eV further apart, on average, than r²SCAN does.", "Tauc's line is fitted to the cells' mean r²SCAN spectrum of independent electrons, raised by that much, where α is 30,000 to 200,000 cm⁻¹. α first reaches 10,000 cm⁻¹ at 3.55 eV and 100,000 cm⁻¹ at 4.10 eV.", "The cells' own indices are 2.432, 2.446, 2.427, 2.461, and those cells' mean density is 5.474 g/cm³."]}, "run_times": ["melt and quench on the learned potential PET-MAD-S 1.6 (with VASP's single points, to correct its pressure), 6 runs (97 to 102 atoms): 5,136 to 12,923 s each on 4 vCPUs (AMD EPYC, Intel Xeon).", "r²SCAN+rVV10 relaxation in VASP, 6 runs (97 to 102 atoms): 313 to 705 s each on 16 vCPUs (AMD EPYC).", "r²SCAN response to a field in VASP, 4 runs (97 to 102 atoms): 1,271 to 3,689 s each on 16 vCPUs (AMD EPYC, Intel Xeon).", "r²SCAN+rVV10 force constants in VASP, 4 runs (97 to 102 atoms): 554 to 747 s each on 16 vCPUs (AMD EPYC).", "r²SCAN+rVV10 elastic constants in VASP, 5 runs (99 to 102 atoms): 642 to 1,251 s each on 16 vCPUs (AMD EPYC, Intel Xeon).", "HSE06 levels in VASP, 4 runs (97 to 102 atoms): 213 to 367 s each on 16 vCPUs (AMD EPYC, Intel Xeon).", "r²SCAN optical spectrum in VASP, 4 runs (97 to 102 atoms): 640 to 1,468 s each on 16 vCPUs (AMD EPYC, Intel Xeon).", "r²SCAN+rVV10 elastic constants in VASP, with no result: 1,060 s on 16 vCPUs (AMD EPYC)."]}